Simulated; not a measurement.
{"formula": "Y10CoAl3", "space_group": "P6_3/mmc", "property": "relaxed structure and formation energy", "method": {"name": "r²SCAN", "program": "dft", "known_error": "On magnetic metals in our tests, it missed measured formation enthalpies by 0.08 eV per atom and volumes by 2% on average. Its competing phases and elements may have used one too. Put on one zero, their energies agreed within 0.13 meV per atom in nine of ten, but about one magnetic run in fifty ended in another state."}, "notes": ["A learned potential took the relaxation's first steps, and DFT finished it. No distortion of lower symmetry was looked for, except any that an order of spins or orbitals brings, so the crystal may be unstable against one.", "The hull is built from a list of measured and predicted phases of these elements, in the same method. Most of those were relaxed by a learned potential and then loosely by DFT, which in a few left the potential's cell as it was.", "In our tests the cohesive energies of 22 transition metals missed by 0.4 eV per atom on average, and a compound carries its elements' errors in proportion.", "The states at the Fermi level are averaged over about 0.1 eV.", "A label such as Y1 counts that element's sites, in the structure's order.", "Our list of phases has no other structure of this formula, so none was compared.", "r²SCAN puts the magnetic metals Cr, Fe and Co too low in energy beside many of their compounds, so one that has been made can seem unstable, most of all where that element is among its competing phases. In our tests, the formation energies of CoSb, Co₂P, Zr₂Co, HfCo₂, FeGe, FeSi and Cr₃Si lay about 0.1 to 0.2 eV per atom above measured ones, but those of Pt's alloys with Cr or Fe (CrPt₃, FePt, FePt₃ and Fe₃Pt) lay about as far below.", "r²SCAN can give a metal moments that are too large, or that the real one lacks, and can choose the wrong order."], "structure": {"cell": {"a": 9.597, "c": 9.586}, "sites": [["Y", "2a", 0, 0, 0], ["Y", "6h", 0.5421, 0.0842, 0.25], ["Y", "12k", 0.2092, 0.4184, 0.0638], ["Co", "2c", "1/3", "2/3", 0.25], ["Al", "6h", 0.8867, 0.7734, 0.25]], "relaxed_in": "r²SCAN", "before_relaxation": {"source": "a calculated one from the Materials Cloud three-dimensional crystals database, as copied in the data set Massive Atomic Diversity", "space_group": "P6_3/mmc", "cell": {"a": 9.38, "c": 9.517}, "sites": [["Y", "2a", 0, 0, 0], ["Y", "6h", 0.5425, 0.085, 0.25], ["Y", "12k", 0.2091, 0.4182, 0.0632], ["Co", "2c", "1/3", "2/3", 0.25], ["Al", "6h", 0.8887, 0.7774, 0.25]]}}, "values": {"formation_energy_eV_per_atom": -0.239, "energy_above_hull_meV_per_atom": 14, "cohesive_energy_eV_per_atom": 4.29, "band_gap_eV": 0.0, "states_at_fermi_level_per_eV_per_atom": 0.77, "unenhanced_sommerfeld_coefficient_mJ_per_K2_per_mol_of_atoms": 1.81, "density_g_per_cm3": 4.47, "volume_Å3_per_atom": 27.31, "magnetic_order": "ferrimagnetic", "kind_of_order_is_decided_in_this_method": true, "net_moment_μB_per_formula_unit": 1.5, "dimensions_of_bonding": 3, "is_polar": false, "nearest_neighbours_Å": {"Y–Co": 2.73, "Y–Al": 3.05}, "neighbours": {"Y1": "6 Al at 3.05 Å and 6 Y at 3.53 Å [icosahedron]", "Y2": "2 Al at 3.18 Å, 1 Co at 3.47 Å and 10 Y (4 at 3.51, 2 at 3.58 and 4 at 3.65 Å)", "Y3": "1 Co at 2.73 Å, 3 Al (1 at 3.40 and 2 at 3.50 Å) and 10 Y at 3.51 to 3.69 Å", "Co": "9 Y (6 at 2.73 and 3 at 3.47 Å)", "Al": "10 Y at 3.05 to 3.50 Å and 2 Al at 3.26 Å [icosahedron]"}, "lowest_mixture_of_other_formulas": [{"formula": "Y8CoAl3", "space_group": "P6_3mc", "share_of_atoms": 0.857, "formation_energy_eV_per_atom": -0.295, "structure_is_by_analogy": true}, {"formula": "Y", "share_of_atoms": 0.143}], "energy_above_that_mixture_meV_per_atom": 14}, "notes_on_the_results": {"notes": ["The formation energy is relative to hcp Y (ferromagnetic in r²SCAN, unlike the real metal; the moments lower it by about 40 meV per atom), ferromagnetic fcc Co (lower in r²SCAN than its usual form) and fcc Al.", "The relaxed crystal is itself among the listed phases, one from OQMD."]}, "run_times": {"relaxation_and_ground_state": ["The learned potential PET-OMat, first guess at the structure, which DFT may not use (28 atoms): 11 s on 4 vCPUs (AMD EPYC).", "r²SCAN single point, 2 runs (28 atoms): 20 s (4×4×4 k-mesh, light settings) and 57 s (3×3×3 k-mesh, spin-polarised) on 4 vCPUs (AMD EPYC).", "r²SCAN single point, 9 runs (spin-polarised): from 29 s (28 atoms, 4×4×4 k-mesh, light settings) to 6.8 min (56 atoms, 108 k-points) on 16 vCPUs, summing to 22 min.", "r²SCAN relaxation, 2 runs (spin-polarised): 93 s (28 atoms, 4×4×4 k-mesh, 6 steps) and 5.5 min (56 atoms, 32 k-points, 5 steps) on 16 vCPUs (AMD EPYC).", "r²SCAN single point with band energies (28 atoms, 6×6×6 k-mesh, bands at 56 k-points, spin-polarised): 2.0 min on 16 vCPUs (AMD EPYC).", "Together these used 8.4 vCPU-hours."]}}